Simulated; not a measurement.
{"formula": "HgCdO2", "space_group": "C2/m", "property": "self-trapping of a carrier as a small polaron", "of": {"carrier": "hole"}, "method": {"name": "r²SCAN supercell at one k-point, searched from several distortions in PBEsol, with the carrier's self-interaction avoided by taking its energy from an orbital of the distorted, neutral cell and its forces from a run with a twentieth of it", "program": "VASP 6.6.1, with our DFT code for the permittivities", "known_error": "In 34 cases in oxides and halides, of which only three were free holes, it agreed with measurement on whether a carrier traps itself."}, "notes": ["A starting distortion around a single atom was calculated for O, and for no other element.", "The values leave out spin–orbit coupling.", "The remaining notes are on the crystal's structure and ground state.", "The gap of an oxide of Zn, Cd, In or tetravalent Sn in r²SCAN is often half the real one."], "caution": "Some of these results are doubtful; see the notes after them.", "structure": {"cell": {"a": 6.036, "b": 3.473, "c": 6.241, "beta": 99.71}, "sites": [["Hg", "2a", 0, 0, 0], ["Cd", "2d", 0, 0.5, 0.5], ["O", "4i", 0.1336, 0, 0.3123]], "relaxed_in": "r²SCAN", "starting_structure": "a calculated one from the Materials Project"}, "values": {"trapping_energy_eV": 0.0}, "ground_state": {"method": "r²SCAN", "program": "our DFT code", "energy_above_hull_meV_per_atom": 0, "magnetic_order": "none"}, "notes_on_the_results": {"notes": ["The perfect crystal gains by a distortion that a defect or a carrier set off in another calculation, so it is probably unstable at 0 K, and these numbers are for the undistorted form.", "The supercell has 64 atoms, and its images lie 10.5 Å apart. In that cell, at one mean-value k-point, away from Γ, VASP relaxed two starting distortions with PBEsol, in which none bound the hole, and then the likeliest of them with r²SCAN. In r²SCAN, at that k-point, the undistorted cell's highest filled orbital is 78% on O, 14% on Cd and 8% on Hg, counting only what lies within spheres about the atoms.", "No self-trapped hole was found. From the likeliest starting structure it spread too far to count as localised in both functionals, even when the forces that it exerts on the atoms were artificially increased. So the trapping energy is given as 0. A large polaron, wider than the cell, isn't ruled out."]}, "run_times": {"this_property": ["Our DFT code, r²SCAN single point (4 atoms, 147 k-points): 7 s on 4 vCPUs (AMD EPYC).", "Our DFT code, r²SCAN DFPT Γ-point phonons, permittivity and Born charges with their ground state (4 atoms, 324 k-points, further k-points of its own for the field's response): 33 s on 16 vCPUs (Intel Xeon).", "pydefect, finite-size charge corrections, 2 runs: 3 s each on 4 vCPUs (AMD EPYC)."]}}